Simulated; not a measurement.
{"formula": "Sr2CoReO6", "space_group": "P2_1/c", "property": "a calculation that gave no result", "of": {"calculation": "magnetocrystalline anisotropy", "settings": {"functional": "r2SCAN", "self-consistent": false}}, "method": {"name": "magnetocrystalline anisotropy, for the crystal as relaxed in r²SCAN+U (U = 2.3 eV on Co)", "program": "dft"}, "notes": ["The remaining notes are on the crystal's structure and ground state.", "The ground state's two gaps alone don't show whether spin–orbit coupling has inverted the bands.", "The magnetic orders were compared without spin–orbit coupling, which is strong on Re, and can change which is lowest.", "r²SCAN+U can choose the wrong magnetic order, or give one to a crystal that really has none."], "caution": "The crystal's structure or ground state is in some doubt; see the notes after the results.", "structure": {"cell": {"a": 5.581, "b": 5.583, "c": 9.678, "beta": 124.88}, "sites": [["Sr", "4e", 0.2535, 0.0179, 0.7504], ["Co", "2a", 0, 0, 0], ["Re", "2d", 0.5, 0, 0.5], ["O", "4e", 0.2118, 0.0056, 0.2603], ["O", "4e", 0.2608, 0.7129, 0.0218], ["O", "4e", 0.3105, 0.2316, 0.0257]], "relaxed_in": "r²SCAN+U (U = 2.3 eV on Co)", "starting_structure": "a calculated one from the Materials Project"}, "ground_state": {"method": "r²SCAN+U", "program": "dft", "energy_above_hull_meV_per_atom": 0, "magnetic_order": "ferrimagnetic"}, "notes_on_the_results": {"notes": ["The anisotropy is not settled, since r²SCAN loses the gap that the crystal has in its ground state; and since the spins' response to spin–orbit coupling comes out unstable in second variation. The finest k-mesh has 160 points, with a smearing of 0.1 eV. An unstable response may be the method's fault, or the calculated collinear order may be no minimum.", "The remaining notes are on the crystal's structure and ground state.", "The lowest calculated mixture of competing phases rests on the fitted energy of Co, with which that metal's compounds are usually off by 0.1 eV for each of its atoms, and seldom by over 0.3. Alloys and other metal-rich compounds of Co are left out in r²SCAN+U, and one of them might lower the mixture.", "The crystal has moments on Re, which has no U, and in our tests on such compounds so narrow a gap in r²SCAN+U was typically a seventh of HSE06's."]}, "run_times": {"this_calculation": ["r²SCAN single point with force-theorem magnetic anisotropy, stopped by an error, 3 runs (20 atoms, 75 k-points, spin-polarised): 56 s to 4.0 min each on 16 vCPUs (AMD EPYC), summing to 8.5 min.", "r²SCAN single point, 2 runs (20 atoms, spin-polarised): 44 s (75 k-points) and 6.5 min (160 k-points) on 16 vCPUs (AMD EPYC).", "pymatgen, Ewald sums of magnetic dipoles: 1 s on 4 vCPUs (AMD EPYC).", "Together these used 4.2 vCPU-hours."]}}